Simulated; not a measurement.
{"title": "A matched pair for the selective deposition of Mo: MoO₂Cl₂, with BuSH as the inhibitor, on Mo(110) and on chlorinated HfO₂", "precursor": "MoO₂Cl₂ [dichlorodioxomolybdenum]", "inhibitor": "BuSH [butanethiol]", "co-reactant": "H₂ [hydrogen]", "series": ["Selective deposition: MoO₂Cl₂ [dichlorodioxomolybdenum], after BuSH [butanethiol], on two surfaces. The first is bare Mo(110), and the second is each member in turn"], "method": "Plane-wave PAW DFT, on periodic slabs. Learned potentials quenched any glass and proposed the poses and paths, and r²SCAN+rVV10 refined the lowest, so it gives the structures, bond lengths and charges. The other functionals' energies are single points on those structures, with hybrids only where the slab has a gap. A lower pose or path may exist, and only a few sorts of first reaction were searched. On a layer those were up to three sorts at what is left of the surface, and one attack on the inhibitor.", "known_errors": "Such calculations failed our test of whether they predict a measured selectivity. A kinetic rule, which we fixed beforehand, turned their energies into a call of growth on one surface, on the other, or with no selectivity. It was right for 22 of 50 published cases (44%), where always saying “no selectivity” is right for 25. Of the 25 selective cases it got 6 and had 3 backwards, and it called 9 of the other 25 selective. Where all the functionals agreed it was right for 19 of 38. On 24 further cases it got 11, as does that same guess. This tests the slabs, the energies and that rule together, and says nothing of any one energy's accuracy. The simpler comparisons of rates that are given here weren't tested themselves, and neither they nor the methods' agreement should be read as a forecast of whether or where a film grows. Each surface is one small, ideal patch, which is taken to stay as it is. A rate is that of the most reactive site that was found, however scarce, so a face with few such sites can seem as reactive as one with many. Steps, grain boundaries, dirt, later reactions, the precursor's decomposition in the gas and the growth of nuclei are left out, so a ratio of first steps' rates isn't a film's selectivity. This method's transition states missed our check against measurements: r²SCAN+rVV10 put 18 of 19, mostly of small molecules on silicon and metals, lower against the gas than experiments do, and was off by 0.38 eV on average (76% of their mean size, or 3.7 decades in a rate at 250 °C), and rev-vdW-DF2 by 0.30 eV (59%). A second check judged r²SCAN+rVV10's mean errors by pass marks that we fixed beforehand. Its measurements are mostly of small molecules, and its desorptions mostly of weakly bound ones, near 200 K. The 55 free-energy barriers to desorption from metals were 22% off, mostly too high, which passes, but is no better than guessing one value for all (rev-vdW-DF2 was 30% off, mostly too low, and misses). Without Au and Ag r²SCAN+rVV10's error is 32%, which would miss. The 31 on bare oxides and graphite were 18% off, which passes (rev-vdW-DF2 was 29% off, and misses). The 20 prefactors of desorption were 1.5 decades off, mostly too high, which only just passes, but is no better than guessing one value for all. The 16 free-energy barriers to a first reaction on metals were 26% off, mostly too low, which misses (rev-vdW-DF2 was 26% off, mostly too low, and misses). The 14 free-energy barriers to a layer's decomposition on metals were 51% off, mostly too high, which misses, and is no better than guessing one value for all (rev-vdW-DF2 was 50% off, and misses). The worst was four times too high, in a perfect layer that left its fragments no free site, and 3 more layers gave no value. The 10 chances that a precursor reacts at a collision were 4.2 decades off, too high in 8, which misses, and is no better than guessing one value for all (rev-vdW-DF2 was 4.0 decades off, too high in 8, and misses). About half of those references are our estimates from the dose that saturates a face, whereas the calculation is for its best site. The 12 chances that H₂ or CH₄ reacts at a collision with a metal were 1.6 decades off, too high in 12, which passes (rev-vdW-DF2 was 1.0 decades off, too high in 10, and passes). The 43 full layers' densities were 27% off, which misses. On metals the outcome was right for 42 of 43 molecules that react on heating, and 18 of 27 that leave whole, which misses. Another 5 of its slowest cases hadn't ended. No rate was checked for a precursor of Mo, Ru or Hf, on a native oxide, or for any precursor on a layer.", "definitions": "Energies are electronic ones, in eV, with no zero-point term. A binding energy, a top and a reaction energy count from the surface and the molecule apart, and are negative where they lie lower. A reaction's top is its highest saddle, or what stands in for one, and its products may lie higher still. Its barrier is that top above the whole molecule's bound state, as it's given. No barrier was searched between that state and the gas or a path's start, so the desorption barrier is taken as the binding's size. A reaction's values are those of the site where its path was followed, and its product may lie lower at another. A table of the fastest reaction's rates takes each method's own fastest at each temperature. But on a layer each reaction's way in from the gas was followed too, and gives the top where it's the harder step. A layer's loss counts from the intact layer, with any co-reactant apart. It's that of one of the better-held molecules, so a weaker one may go sooner, and the last ones later. A method that has no value for it is given r²SCAN+rVV10's in the fates. Those and the uptakes are a freshly dosed layer's, before any co-reactant. A star marks what is bound to the surface, and ·H a molecule or ligand that has taken up a hydrogen.", "rates": {"about": "Rates are by transition-state theory, from each named method's energies on r²SCAN+rVV10's structures, with a value for each temperature. The spread is the range of the methods' logarithms. rev-vdW-DF2 and optB88-vdW are close kin, so their agreement shows little. Gases are ideal, with their translation, rigid rotation, symmetry number and spin. Calculated vibrations are r²SCAN+rVV10's harmonic ones, of the whole molecule and of the surface's light atoms that it engages. A small imaginary one counts as real, and any under 50 cm⁻¹ is raised to that. Vibrations from the clean face are r²SCAN+rVV10's harmonic ones for the same sort of state without the inhibitor, so they leave out any entropy that crowding takes. Estimated vibrations come from a rule of ours, which turns a gas's rigid motions into soft vibrations and is fitted to calculated ones, so their prefactors are only typical ones. On 919 calculated states, most of them outside that fit, it misses the free energy's thermal part by 12% on average (about 13-fold in a rate at 280 °C), and by far more with bulky ligands, so it's shifted to match a like calculated state where there is one. Every site is taken to cover 0.2 nm², to match the calculated one, to ignore its neighbours and to trap each molecule that strikes it while it's empty. Desorption follows from that by detailed balance. “At once” marks a constant over kT/h, about 10¹³ s⁻¹, where this theory fails and no spread is given. A reaction's rate is how fast an unreacted site is converted for good, if that were its only reaction. A product can fall back until its by-product leaves, or until a further step uses it up, which is assumed to take a second. Only the time that a site spends unreacted is counted, unless a reaction's note says otherwise, so a rate can exceed that step's. A reaction with no barrier, whose product lies below the bound molecule, is taken straight from the gas, with no wait as that molecule, so its rate is an upper limit. A layer's group that leaves as a molecule counts as lost only once it's in the gas. An H atom that splits off an arriving molecule on a metal is assumed not to return. The rate includes the wait for a molecule, so it can't exceed the collisions, and methods that all reach that limit may still differ on the barrier. Tunnelling, other conformers and a weakly bound molecule's free gliding are left out, so the spread isn't the whole error. These are single steps on an ideal face, and not rates of growth.", "celsius": [250, 400, 550], "pressures_Pa": {"precursor": 10, "inhibitor": 100, "co-reactant": 100}}, "surfaces": {"Mo(110)": {"is": "bare Mo(110)", "work_function_eV": {"r²SCAN+rVV10": 4.74}}, "chlorinated HfO₂": {"is": "chlorinated monoclinic HfO₂(-111), with 2.3 terminal Cl and 6.9 bridging Cl per nm²", "note": "Its Cl are crowded, as close as about 3 Å, so taking one off also releases strain.", "slab's_band_edges_from_the_vacuum_eV": {"r²SCAN+rVV10": {"highest_filled": -7.85}, "HSE06-D3(BJ)": {"highest_filled": -8.45, "lowest_empty": -3.81}}}}, "precursor_on_the_clean_surfaces": {"Mo(110)": {"cell": "1.12 nm², 64 atoms before the gas, 3×3 k-points and 540 eV", "doubts": ["Some of these results are doubtful; see the notes after them."], "whole_molecule": {"held_by": "4 bonds between its Mo and the face's Mo, 4 bonds between its O and the face's Mo and 5 bonds between its Cl and the face's Mo", "shortest_distances_Å": {"its Mo to the face's Mo": 2.39, "its O to the face's Mo": 1.91, "its Cl to the face's Mo": 2.51}, "its_most_stretched_bond": "Mo–Cl, by 27%", "bader_charge_of_the_bound_molecule_e": -2.42, "binding_energy_eV": {"r²SCAN+rVV10": -5.06, "rev-vdW-DF2": -4.54, "optB88-vdW": -4.52, "spread": "0.54 eV (11%)"}, "vibrations": "calculated", "desorption": {"log10_prefactor_per_second_at_400_C": 17.6, "log10_rate_constant_per_second": {"r²SCAN+rVV10": [-30.1, -19.5, -12.7], "rev-vdW-DF2": [-25.1, -15.5, -9.5], "optB88-vdW": [-24.9, -15.4, -9.4], "spread": [5.2, 4.1, 3.3]}}}, "fastest_reaction_by_r²SCAN+rVV10_at_400_C": {"equation": "MoO₂Cl₂ → MoO₂Cl* + Cl*", "doubts": ["Some of these results are doubtful; see the notes after them."], "sort": "scission of its Mo–Cl bond", "bader_charge_of_the_gas's_atoms_at_its_end_e": -2.71, "vibrations": "calculated", "notes_on_the_results": {"doubts": ["No barrier was found on the path to its product, so its rate is an upper limit.", "Its reaction energy is that of a lower form of the product, to which no way was calculated."]}}, "other_reactions": [{"equation": "MoO₂Cl₂ → MoOCl* + O* + Cl*, in which further bonds part too", "doubts": ["Some of these results are doubtful; see the notes after them."], "notes_on_the_results": {"doubts": ["Another proposed path, which might be lower, came to nothing in DFT.", "One of its bonds parts where no saddle was located, so its saddle is that of another stage.", "Bonds other than its own changed too, and the energies include that."]}}], "notes_on_the_results": {"doubts": ["The bound molecule has a bond far longer than in the gas (Mo–Cl, by 27%), so it's only loosely called whole.", "The single point of the bound molecule has a force of 0.18 eV/Å, where the run that made its structure had 0.02. That run had no spin, and the single point has moments."]}}, "chlorinated HfO₂": {"whole_molecule": {"held_by": "no bond or hydrogen bond, going by distances", "shortest_distances_Å": {"its Mo to the face's Cl": 3.36}, "bader_charge_of_the_bound_molecule_e": -0.01, "binding_energy_eV": {"r²SCAN+rVV10": -0.47, "rev-vdW-DF2": -0.38, "optB88-vdW": -0.53, "HSE06-D3(BJ)": -0.66, "ωB97M-V": -0.52, "spread": "0.28 eV (60%)"}, "vibrations": "calculated", "desorption": {"log10_rate_constant_per_second": {"r²SCAN+rVV10": ["at once", "at once", "at once"], "rev-vdW-DF2": ["at once", "at once", "at once"], "optB88-vdW": [12.5, "at once", "at once"], "HSE06-D3(BJ)": [11.3, 12.4, 13.1], "ωB97M-V": [12.6, "at once", "at once"]}}}, "fastest_reaction_by_r²SCAN+rVV10_at_400_C": {"equation": "Cl* + MoO₂Cl₂ → MoO₂Cl₃*, bound by one of its O in the place of that Cl", "doubts": ["Some of these results are doubtful; see the notes after them."], "sort": "insertion of its Mo=O into the face's bond to Cl", "lengths_at_its_top_Å": {"Cl–Hf, parting": 2.62, "Mo–Cl, forming": 2.75, "O–Hf, forming": 2.85}, "bader_charge_of_the_gas's_atoms_at_its_end_e": -0.26, "reaction_energy_eV": {"r²SCAN+rVV10": -0.45, "rev-vdW-DF2": -0.34, "optB88-vdW": -0.51, "HSE06-D3(BJ)": -0.6, "ωB97M-V": -0.32, "spread": "0.28 eV (62%)"}, "vibrations": "calculated", "log10_prefactor_per_second_at_400_C": 11.4, "notes_on_the_results": {"doubts": ["By r²SCAN+rVV10 at 400 °C its product mostly falls back, so its rate rests on the assumed further step, and would be higher if that is quicker."]}}}}, "inhibitor_on_the_clean_surfaces": {"Mo(110)": {"cell": "1.12 nm², 64 atoms before the gas, 3×3 k-points and 510 eV", "whole_molecule": {"held_by": "2 bonds between its S and the face's Mo", "shortest_distances_Å": {"its S to the face's Mo": 2.42}, "bader_charge_of_the_bound_molecule_e": -0.24, "binding_energy_eV": {"r²SCAN+rVV10": -2.05, "rev-vdW-DF2": -1.85, "optB88-vdW": -1.84, "spread": "0.21 eV (10%)"}, "vibrations": "calculated", "desorption": {"log10_prefactor_per_second_at_400_C": 17.8, "log10_rate_constant_per_second": {"r²SCAN+rVV10": [-0.9, 3.3, 5.9], "rev-vdW-DF2": [1.0, 4.8, 7.1], "optB88-vdW": [1.1, 4.9, 7.2], "spread": [2.0, 1.6, 1.3]}}}, "fastest_reaction_by_r²SCAN+rVV10_at_400_C": {"equation": "BuSH → C₄H₉S* + H*", "sort": "a reaction in which its S–H bond parts", "lengths_at_its_top_Å": {"S–H, parting": 1.41}, "bader_charge_of_the_gas's_atoms_at_its_end_e": -1.1, "vibrations": "calculated and estimated", "log10_prefactor_per_second_at_400_C": 12.4}, "other_reactions": [{"equation": "BuSH → SBu* + H*, by S–H scission"}, {"equation": "BuSH → C₄H₉S* + H*, by C–H scission"}]}, "chlorinated HfO₂": {"whole_molecule": {"held_by": "1 hydrogen bond between its H and the face's Cl", "shortest_distances_Å": {"its H to the face's Cl": 2.56}, "bader_charge_of_the_bound_molecule_e": 0.03, "binding_energy_eV": {"r²SCAN+rVV10": -0.53, "rev-vdW-DF2": -0.48, "optB88-vdW": -0.64, "HSE06-D3(BJ)": -0.65, "ωB97M-V": -0.6, "spread": "0.17 eV (32%)"}, "vibrations": "calculated", "desorption": {"log10_rate_constant_per_second": {"r²SCAN+rVV10": [12.9, "at once", "at once"], "rev-vdW-DF2": ["at once", "at once", "at once"], "optB88-vdW": [11.8, 12.9, "at once"], "HSE06-D3(BJ)": [11.7, 12.8, "at once"], "ωB97M-V": [12.2, "at once", "at once"]}}}, "fastest_reaction_by_r²SCAN+rVV10_at_400_C": {"equation": "Cl* + BuSH → SBu* + HCl", "sort": "condensation of its S–H with the face's Cl", "lengths_at_its_top_Å": {"H–S, parting": 1.46, "H–Cl, forming": 1.71, "S–Hf, forming": 2.82}, "reaction_energy_with_the_by_product_in_the_gas_eV": {"r²SCAN+rVV10": 0.51, "rev-vdW-DF2": 0.46, "optB88-vdW": 0.39, "HSE06-D3(BJ)": 0.36, "ωB97M-V": 0.48, "spread": "0.15 eV (29%)"}, "desorption_barrier_of_the_by_product_eV": {"r²SCAN+rVV10": 0.37, "rev-vdW-DF2": 0.34, "optB88-vdW": 0.38, "HSE06-D3(BJ)": 0.39, "ωB97M-V": 0.31, "spread": "0.08 eV (22%)"}, "vibrations": "calculated", "log10_prefactor_per_second_at_400_C": 11.1}}}, "inhibitor_layers": {"Mo(110)": {"form": "a layer of C₄H₉S from BuSH, held by S–Mo bonds (BuSH → C₄H₉S* + ½ H₂)", "molecules_in_the_cell": 9, "molecules_per_nm2": 5.9, "height_Å": 7.8, "bonds_to_the_face": {"S–Mo": {"for_each_molecule": 3.0, "mean_Å": 2.52}}, "share_of_the_face_hidden_from_above": 1.0, "widest_opening_from_above_Å": 0.0, "widest_opening_with_one_missing_Å": 0.5, "energy_of_adding_the_first_eV": {"r²SCAN+rVV10": -3.02, "rev-vdW-DF2": -2.81, "optB88-vdW": -2.8, "spread": "0.22 eV (7%)"}, "loss_by_heat": {"equation": "C₄H₉S* → C₄H₉* + S*", "doubts": ["Some of these results are doubtful; see the notes after them."], "vibrations": "calculated and estimated", "notes_on_the_results": {"doubts": ["By r²SCAN+rVV10 at 400 °C its product mostly falls back, so its rate of crossing is an upper limit on its decomposing by this path.", "In C₄H₉S* → C₄H₉* + S* nothing was followed to the gas. Its products were reached by no joined path, and may still lie far above their lowest places. So the molecule may decompose nearly as fast as it crosses that top.", "Its reaction energy is that of a lower form of the product, to which no way was calculated.", "The layer is crowded, in that its weakest molecule gains 0.7 eV less than a lone one in r²SCAN+rVV10. Any one molecule's loss can relieve that, so a fast loss may only thin the layer."]}}, "loss_by_H₂": {"equation": "C₄H₉S* + H₂ → BuSH + H*", "doubts": ["Some of these results are doubtful; see the notes after them."], "reaction_energy_with_the_by_product_in_the_gas_eV": {"r²SCAN+rVV10": 1.88, "rev-vdW-DF2": 1.78, "optB88-vdW": 2.0, "spread": "0.22 eV (12%)"}, "vibrations": "calculated", "log10_rate_per_molecule_per_second": {"r²SCAN+rVV10": [-10.2, -4.6, -2.1], "rev-vdW-DF2": [-7.8, -3.8, -1.6], "optB88-vdW": [-9.7, -5.4, -2.9], "spread": [2.4, 1.6, 1.3]}, "notes_on_the_results": {"doubts": ["Its saddle is that of one stage of the reaction, and wasn't joined to the reactants and the product, so a higher one may lie on the way.", "The saddle relaxes back to a split H₂, whose energy is known only in r²SCAN+rVV10. The other methods' rates shift that by their median difference in 35 like losses on this face.", "This is of H₂'s binding. No bound state of the whole molecule was found.", "The layer is crowded, in that its weakest molecule gains 0.7 eV less than a lone one in r²SCAN+rVV10. Any one molecule's loss can relieve that, so a fast loss may only thin the layer."]}}}, "chlorinated HfO₂": {"no_layer": "No layer was built, since by r²SCAN+rVV10 the whole molecule leaves within a second even at 100 °C, and no reaction that was found would leave a lasting product within an hour at 1 kPa and up to 400 °C."}}, "precursor_on_a_layer_with_one_molecule_missing": {"Mo(110)": {"note": "These take the layer as given, though r²SCAN+rVV10 doesn't show it to stay at 250 or 400 or 550 °C.", "cell": "1.54 nm², with 200 atoms in the slab and its layer, 2×2 k-points and a cutoff of 540 eV", "doubts": ["Some of these results are doubtful; see the notes after them."], "not_searched": ["The products of scission of its Mo–Cl bond didn't keep their bonds as DFT relaxed them."], "whole_molecule": {"held_by": "the charge that it has traded with the surface, with no bond or hydrogen bond, going by distances", "shortest_distances_Å": {"its Mo to an inhibitor's H": 3.21}, "height_of_its_Mo_above_the_undisturbed_layer's_highest_heavy_atom_Å": 1.0, "bader_charge_of_the_bound_molecule_e": -0.6, "binding_energy_eV": {"r²SCAN+rVV10": -1.08, "rev-vdW-DF2": -0.75, "optB88-vdW": -0.92, "spread": "0.33 eV (31%)"}, "vibrations": "estimated", "desorption": {"log10_prefactor_per_second_at_400_C": 16.4, "log10_rate_constant_per_second": {"r²SCAN+rVV10": [7.4, 9.4, 10.7], "rev-vdW-DF2": [10.6, 11.9, 12.7], "optB88-vdW": [8.9, 10.6, 11.6], "spread": [3.2, 2.5, 2.0]}}}, "notes_on_the_results": {"doubts": ["The whole precursor binds more strongly once it has entered between the inhibitors, which is listed as a reaction.", "The bound precursor is partly or wholly an ion, with no bond to the face or the layer. Such ions repel, so this binding holds only for about one to a cell, and doesn't show that they would fill the sites. No hybrid checked that transfer of charge, which semilocal functionals tend to overstate."]}}}, "comparison": {"about": "These are calculated steps on ideal slabs, and no forecast of whether or where a film grows, even where the methods agree. A rule that we built on such steps called 22 of 50 published cases of selective deposition rightly (44%), where always saying “no selectivity” gets 25. What follows comes from the same states as the rates above. The precursor's uptake is how often an empty site gains it for at least a second. Where the bound molecule stays that long, every collision is assumed to count, less any that a calculated saddle before that state turns back. Otherwise it's the collisions times the chance of its likeliest reaction that leaves its central atom there. It has a range where a product can fall back or carry that atom off, or where the whole molecule, if it ignored its neighbours, would fill most sites but leaves within a second, as the further step that uses that state up takes a second or no time. Where r²SCAN+rVV10 has a by-product leave within that second, its calculated exit is the further step, and gives no range. By our own criterion the inhibitor stays where a lone molecule takes the layer's form within 100 s at 100 Pa, and then can't return to the gas within a second. A form that loses an H to a metal, or an acidic one to a bare metallic nitride's N or a metal's adsorbed O (whose hop to the metal is assumed), stays instead unless it's over 0.2 eV uphill in free energy, with that H adsorbed or gone as H₂ at 0.1 Pa, and always where we lack the H's energy. The layer is then taken to be complete, unless heat removes one of its molecules, or takes one over the top of a scission on a metal (other than a β hydrogen's), within a second, which may only thin it, and the precursor then has no rate. Nor has it where a form that wouldn't last crosses such a top, or loses one of two fragments other than H, sooner than it returns to the gas. Otherwise, where no form stays the surface is taken to be clean, though a few molecules may still break there, and where only another form does, whose layer wasn't calculated, the precursor has no rate. A layer is full by our own cut-off on what a further molecule gains, and a missing molecule's site is as it was before the inhibitor came. Further bonds, cross-links and reactions of a molecule's leftover ligands are left out, and only a few sorts of loss were searched. A form that has given off a by-product is assumed not to return, though on a hydroxylated oxide it might, by taking a neighbouring OH's proton.", "the_inhibitor's_fate": {"Mo(110)": {"r²SCAN+rVV10": ["thins or decomposes", "thins or decomposes", "thins or decomposes"], "rev-vdW-DF2": ["thins or decomposes", "thins or decomposes", "thins or decomposes"], "optB88-vdW": ["thins or decomposes", "thins or decomposes", "thins or decomposes"]}, "chlorinated HfO₂": {"r²SCAN+rVV10": ["reacts too slowly to stay", "reacts too slowly to stay", "reacts too slowly to stay"], "rev-vdW-DF2": ["reacts too slowly to stay", "reacts too slowly to stay", "reacts too slowly to stay"], "optB88-vdW": ["reacts too slowly to stay", "reacts too slowly to stay", "reacts too slowly to stay"], "HSE06-D3(BJ)": ["reacts too slowly to stay", "reacts too slowly to stay", "reacts too slowly to stay"], "ωB97M-V": ["reacts too slowly to stay", "reacts too slowly to stay", "reacts too slowly to stay"]}}, "log10_of_the_precursor's_uptake_on_Mo(110)_over_that_on_chlorinated HfO₂": {"without the inhibitor": {"r²SCAN+rVV10": ["7.5 to 14.1", "6.9 to 14.8", "6.5 to 15.2"], "rev-vdW-DF2": ["8.8 to 15.2", "8.0 to 15.6", "7.4 to 15.9"], "optB88-vdW": ["7.5 to 13.5", "6.9 to 14.3", "6.5 to 14.8"], "spread": [1.7, 1.3, 1.1]}}, "at_400_C": {"without the inhibitor": "By r²SCAN+rVV10, on Mo(110) the precursor binds by 5.1 eV and stays, and is assumed to be taken up at every collision, which is an upper limit, as any barrier on its way in is left out. On Mo(110) its bound state already has a bond far longer than in the gas, and so is partly reacted. On chlorinated HfO₂ the precursor is taken up by reacting (Cl* + MoO₂Cl₂ → MoO₂Cl₃*, bound by one of its O in the place of that Cl), at under 10^-10 s⁻¹, or at about 10^-3 s⁻¹ if that product, which can fall back, is used up at once. Its calculated uptake is at least tenfold faster on Mo(110) by all 3 methods."}}, "run_times": {"about": "Measured hours of all the calculations that this pair draws on, most of which other records share. A card is a GPU.", "programs": ["dft", "dft", "PET-MAD-S 1.6.0", "dft-python", "simple-dftd3 1.7"], "r²SCAN+rVV10": {"core_hours": 2031.07}, "rev-vdW-DF2": {"core_hours": 258.24}, "optB88-vdW": {"core_hours": 299.27}, "HSE06-D3(BJ)": {"core_hours": 46.48}, "ωB97M-V": {"core_hours": 211.15}, "searches, and other runs": {"core_hours": 688.39, "card_hours": 0.18}}}